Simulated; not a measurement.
{"formula": "CsNaMn2Br6", "space_group": "C2/c", "property": "magnetic ground state among collinear orders", "method": {"name": "r²SCAN+U+rVV10 (U = 1.7 eV on Mn)", "program": "dft", "known_error": "On oxides and halides with a U in our tests, it told rightly whether a magnet has a net moment or is an antiferromagnet in 158 of 184, missed measured ordered moments by 0.3 μB on average, and gave an order to 10 of 11 that really have none. Its competing phases and elements may have used any of our builds. Put on one zero, their energies agreed within 0.13 meV per atom in nine of ten, but about one magnetic run in fifty ended in another state."}, "notes": ["The moments are spins alone, and a site's is that within a sphere whose radius is about 0.4 of its atom's shortest bond.", "In our tests on five chlorides and bromides, the gap in r²SCAN with a U was up to 1.5 eV too narrow."], "caution": "Some of these results are doubtful; see the notes after them.", "values": {"magnetic_order": "antiferromagnetic", "kind_of_order_is_decided_in_this_method": true, "net_moment_μB_per_formula_unit": 0.0, "site_moments_μB": {"Mn": [4.4, -4.4]}, "list_of_orders": [{"order": "the ground state's order (spins opposed in all of the Mn–Mn pairs at 4.55 Å, all at 5.20 Å and none at 6.13 Å)", "energy_meV_per_magnetic_atom": -14.4}, {"order": "spins opposed in all of the Mn–Mn pairs at 4.55 Å, all at 5.20 Å and all at 6.13 Å", "energy_meV_per_magnetic_atom": -14.3}, {"order": "spins opposed in all of the Mn–Mn pairs at 4.55 Å, none at 5.20 Å and all at 6.13 Å", "energy_meV_per_magnetic_atom": -14.3}, {"order": "spins opposed in all of the Mn–Mn pairs at 4.55 Å, none at 5.20 Å and none at 6.13 Å", "energy_meV_per_magnetic_atom": -14.3}, {"order": "parallel spins", "energy_meV_per_magnetic_atom": 0}]}, "structure": {"cell": {"a": 14.356, "b": 12.91, "c": 7.641, "beta": 106.28}, "sites": [["Cs", "4e", 0, 0.1919, 0.25], ["Na", "4e", 0, 0.5978, 0.25], ["Mn", "8f", 0.2167, 0.0959, 0.7721], ["Br", "8f", 0.1054, 0.423, 0.1357], ["Br", "8f", 0.1339, 0.0284, 0.0073], ["Br", "8f", 0.1592, 0.2744, 0.6858]], "relaxed_in": "r²SCAN+U+rVV10 (U = 1.7 eV on Mn)", "starting_structure": "a calculated one from the Alexandria database"}, "ground_state": {"method": "r²SCAN+U+rVV10", "program": "dft", "energy_above_hull_meV_per_atom": 74}, "notes_on_the_results": {"notes": ["By their coarse meshes of k-points, the list's energies can be several meV off.", "Spins are opposed in all of the Mn–Mn pairs at 4.55 Å and in all at 5.20 Å. The spins form alternating (001) layers, 3.7 Å apart.", "This is the lowest state found from ten collinear starts. The list's distances and energies, per Mn, are from rougher runs with fewer k-points, on the structure relaxed from parallel spins. With the full k-points, and relaxed only where that promised a gain, this state lies 14.3 meV per Mn below parallel spins. Relaxing this order promised next to no gain, so its structure is the one to which the parallel start relaxed. The list leaves out further states, from −7.4 up."]}}